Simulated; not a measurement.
{"formula": "BaIrIn4", "space_group": "Pmma", "property": "Seebeck coefficient against doping and temperature", "of": {"carriers": "holes"}, "method": {"name": "Boltzmann equation at a constant relaxation time, on HSE06's bands with spin–orbit coupling, as our own script fitted them to its levels and r²SCAN's", "program": "The DFT code and BoltzTraP2 26.3.1", "known_error": "In our tests on five undoped semimetals at 300 K, it had the wrong sign in two, and missed the measured coefficients by 8 to 79 μV/K, while it gave another, Fe₂VAl, a false gap of about 1 eV. In later tests with the DFT code on ScAs and WSi₂, whose bands overlap by over 1 eV, it had the right signs, and missed their small coefficients by up to 7 μV/K. Our only test on a doped crystal whose bands overlap by over 0.1 eV in r²SCAN was Cu₃SbSe₄, which is really a semiconductor, and there it missed measured coefficients by up to 370 μV/K. Our checks add no k-points between the lines that a note describes, so a value can occasionally be off by several times what they show, above all where many bands cross near an edge, as in a supercell."}, "notes": ["Each mass is that of one parabolic band with as many holes and the same conductivity or Seebeck coefficient. Those are of the holes alone, and count the undoped crystal's own among them.", "The values without an axis are for grains of all orientations side by side.", "While one sign of carrier conducts, the coefficient depends on how the relaxation time changes with energy, and not on its length. The second set of values has scattering in proportion to the density of states, which in doped crystals missed measurements by more, nearly always falling short, and sometimes had the wrong sign. Among undoped semimetals it had the measured sign in CoSi, NbP, NbAs, TaAs and ScAs, but on r²SCAN's bands not in Fe₂VAl.", "Doping only moves the Fermi level in the static crystal's bands, which is crude at 10²¹ per cm³. Phonon drag and polarons are left out, and whether the crystal can be so doped or so heated isn't calculated."], "caution": "Some of these results are doubtful; see the notes after them.", "structure": {"cell": {"a": 8.705, "b": 4.416, "c": 8.006}, "sites": [["Ba", "2e", 0.25, 0, 0.395], ["Ir", "2e", 0.25, 0, 0.8191], ["In", "2a", 0, 0, 0], ["In", "2f", 0.25, 0.5, 0.0567], ["In", "4j", 0.0695, 0.5, 0.7055]], "relaxed_in": "r²SCAN", "starting_structure": "a measured one from the Crystallography Open Database"}, "values": {"net_doping_per_cm3": [1e+18, 1e+19, 1e+20, 1e+21], "seebeck_coefficient_microvolt_per_K": {"300 K": [4, 4, 4, 7], "600 K": [9, 9, 9, 10], "900 K": [13, 13, 13, 12]}, "seebeck_coefficient_with_scattering_by_density_of_states_microvolt_per_K": {"300 K": [-19, -19, -20, -9], "600 K": [-25, -25, -25, -19], "900 K": [-26, -26, -26, -26]}, "seebeck_coefficient_by_axis_microvolt_per_K": {"a": {"300 K": [12, 13, 14, 20], "600 K": [22, 22, 23, 25], "900 K": [26, 26, 26, 25]}, "b": {"300 K": [2, 2, 2, 4], "600 K": [5, 5, 5, 7], "900 K": [9, 9, 9, 9]}, "c": {"300 K": [1, 1, 1, -1], "600 K": [5, 5, 4, 2], "900 K": [9, 9, 9, 5]}}, "conductivity_over_relaxation_time_1e18_per_ohm_m_s": {"300 K": [220, 220, 220, 230], "600 K": [220, 220, 220, 240], "900 K": [220, 220, 220, 230]}, "conductivity_over_relaxation_time_by_axis_1e18_per_ohm_m_s": {"a": {"300 K": [160, 160, 160, 190], "600 K": [160, 160, 160, 190], "900 K": [160, 160, 170, 190]}, "b": {"300 K": [330, 330, 330, 340], "600 K": [330, 330, 330, 340], "900 K": [330, 330, 330, 340]}, "c": {"300 K": [170, 170, 180, 170], "600 K": [170, 170, 170, 170], "900 K": [170, 170, 170, 170]}}, "undoped_seebeck_coefficient_microvolt_per_K": {"300 K": 4, "600 K": 9, "900 K": 13}, "undoped_seebeck_coefficient_with_scattering_by_density_of_states_microvolt_per_K": {"300 K": -19, "600 K": -25, "900 K": -26}, "undoped_seebeck_coefficient_by_axis_microvolt_per_K": {"a": {"300 K": 12, "600 K": 22, "900 K": 26}, "b": {"300 K": 2, "600 K": 5, "900 K": 9}, "c": {"300 K": 1, "600 K": 5, "900 K": 9}}, "undoped_conductivity_over_relaxation_time_1e18_per_ohm_m_s": {"300 K": 220, "600 K": 220, "900 K": 220}, "undoped_conductivity_over_relaxation_time_by_axis_1e18_per_ohm_m_s": {"a": {"300 K": 160, "600 K": 160, "900 K": 160}, "b": {"300 K": 330, "600 K": 330, "900 K": 330}, "c": {"300 K": 170, "600 K": 170, "900 K": 170}}, "undoped_carriers_of_each_sign_per_cm3": {"300 K": 3e+21, "600 K": 3e+21, "900 K": 3.1e+21}, "fermi_level_below_the_valence_band_top_eV": {"300 K": [1.3, 1.3, 1.31, 1.38], "600 K": [1.29, 1.29, 1.3, 1.38], "900 K": [1.28, 1.28, 1.29, 1.37]}, "conductivity_mass_in_electron_masses": {"300 K": [0.63, 0.63, 0.64, 0.71], "600 K": [0.63, 0.63, 0.64, 0.7], "900 K": [0.63, 0.64, 0.64, 0.71]}, "seebeck_mass_in_electron_masses": {"300 K": [null, null, null, null], "600 K": [0.55, 0.55, 0.57, 0.77], "900 K": [0.54, 0.54, 0.55, 0.63]}, "highest_power_factor_over_relaxation_time_1e10_W_per_m_K2_s": {"300 K": null, "600 K": 2.6, "900 K": null}, "doping_at_that_power_factor_per_cm3": {"300 K": null, "600 K": 1e+21, "900 K": null}, "seebeck_coefficient_at_that_power_factor_microvolt_per_K": {"300 K": null, "600 K": 10, "900 K": null}, "overlap_of_these_bands_eV": 2.27}, "ground_state": {"method": "r²SCAN", "program": "dft", "energy_above_hull_meV_per_atom": 2, "magnetic_order": "none"}, "notes_on_the_results": {"notes": ["The bands are r²SCAN's, corrected by a fit to HSE06's own levels at 62 k-points. Near the edges the fit misses a point that is left out of it by about 26 meV, on average.", "The bands have an overlap of 2.27 eV, against an overlap of 2.07 eV in r²SCAN with spin–orbit coupling. A narrow gap or an overlap can change much with the method, and these results with it. HSE06 was made self-consistent on a thin k-mesh, which can widen a narrow gap by about 0.05 eV.", "Within 0.3 eV of their top, the valence bands have maxima at Γ (one valley), at a point near k = (0.12, 0.06, 0) (4 valleys, 0.02 eV lower) and at Γ (one valley, 0.22 eV lower). Here k is in the reciprocal axes of the conventional cell. Valleys with a barrier of under 15 meV between them count as one. Where two bands cross, the interpolation can make the crossing look like a valley.", "The sums count the calculated bands' states within 1.2 eV of the band edges, with BoltzTraP2's limit on the Fermi function's argument (fd._FD_XMAX) set to 60. For the second set, our script finds the mean squared velocity at each energy in bins of 0.005 meV, on up to eight randomly shifted k-meshes.", "BoltzTraP2 interpolated the bands from 2,129 k-points that symmetry leaves distinct, and misses further points in and around the overlap by about 1 meV. The crystal's lattice planes lie up to 8.7 Å apart, so each k-point near a band edge was put on a line of 12 across the zone, at right angles to those planes. As a check, the sums were repeated with lines of half as many, and with a Fourier series that is smoother from one line to the next, and on a coarser mesh of the interpolated bands, each time with other random shifts. That changes the given tables of Seebeck coefficients and conductivities by 4% or less, with a coefficient's size taken as at least 86 μV/K and at most 500. Any that it changes by over 5%, or doesn't give, is null, as is an axis's coefficient wherever its conductivity is. So is any mass or power factor that rests on one, or itself changes by over 10%, or whose best doping isn't settled.", "If the real crystal has a gap, even HSE06 may leave it too narrow or closed, since the structure was relaxed without one, which can move the bonds that set it.", "The undoped crystal's own electrons and holes change the coefficient by 10 μV/K or more up to 10²⁰ per cm³ at 300 K, up to 10²¹ at 600 K and up to 10²¹ at 900 K, and the second set's often at heavier doping and lower temperature too. Those values hang on the overlap, and on giving electrons and holes the same relaxation time.", "The undoped values hang on the overlap, and the coefficient above all on the assumption that electrons and holes have the same relaxation time. At 300, 600 and 900 K the two sets disagree even in its sign, so the bands alone don't settle it.", "The highest power factor is sought among the dopings of 10¹⁷ to 10²¹ per cm³ that give the coefficient the carriers' own sign, and leave the Fermi level within 0.5 eV of the overlap. At 600 K it is still rising at one of those limits. At 600 K its coefficient is under 100 μV/K in size, so the carriers' own conduction of heat would leave a poor thermoelectric."]}, "run_times": {"this_property": ["r²SCAN+SOC single point with band energies, 29 runs (12 atoms, 168 k-points): from 25 s (bands at 8 k-points) to 4.3 min (bands at 88 k-points) on 16 vCPUs, summing to 41 min.", "Gaussian-process model of a hybrid's correction to the bands, 5 runs: 1 s each on 4 vCPUs (AMD EPYC), summing to 5 s.", "HSE06+SOC single point with band energies, 4 runs (12 atoms, 12 k-points, light settings): from 16 min to 21 min (both of those: bands at 12 k-points) on 16 vCPUs (AMD EPYC), summing to 75 min.", "BoltzTraP2, band interpolation and Boltzmann transport, 4 runs (12 atoms): from 46 s to 1.7 min (both of those: 18 bands, 2,129 irreducible k-points) on 4 vCPUs, summing to 5.3 min.", "BoltzTraP2, band interpolation and search for valleys (12 atoms, 18 bands, 730 irreducible k-points): 17 s on 4 vCPUs (AMD EPYC).", "Together these used 31 vCPU-hours."]}}